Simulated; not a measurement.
{"formula": "ZnIn2Te4", "space_group": "I-4", "property": "Seebeck coefficient against doping and temperature", "of": {"carriers": "electrons"}, "method": {"name": "Boltzmann equation at a constant relaxation time, on r²SCAN's bands with spin–orbit coupling and without rVV10", "program": "The DFT code and BoltzTraP2 26.3.1"}, "notes": ["BoltzTraP2 interpolated the bands from 213 k-points that symmetry leaves distinct, and misses further points near the edges by about 1 meV.", "Each mass is that of one parabolic band with as many electrons and the same conductivity or Seebeck coefficient.", "The values without an axis are for grains of all orientations side by side.", "While one sign of carrier conducts, the coefficient depends on how the relaxation time changes with energy, and not on its length. The second set of values has scattering in proportion to the density of states, which in doped crystals missed measurements by more, nearly always falling short, and sometimes had the wrong sign.", "Doping only moves the Fermi level in the static crystal's bands, which is crude at 10²¹ per cm³. Phonon drag and polarons are left out, and whether the crystal can be so doped or so heated isn't calculated.", "The remaining notes are on the crystal's structure and ground state.", "The gap in r²SCAN+rVV10 is typically 20 to 30% too narrow, by our tests.", "With spin–orbit coupling a gap in r²SCAN+rVV10 is usually too narrow, so it needn't be nearer the real one than the gap without."], "caution": "Some of these results are doubtful; see the notes after them.", "values": {"net_doping_per_cm3": [1e+18, 1e+19, 1e+20, 1e+21], "seebeck_coefficient_microvolt_per_K": {"300 K": [-280, -154, -94, -43], "600 K": [-482, -304, -176, -83], "900 K": [-603, -412, -244, -115]}, "seebeck_coefficient_with_scattering_by_density_of_states_microvolt_per_K": {"300 K": [-188, -27, 6, -5], "600 K": [-315, -130, -15, -11], "900 K": [-415, -222, -65, -16]}, "seebeck_coefficient_by_axis_microvolt_per_K": {"a": {"300 K": [-281, -155, -98, -45], "600 K": [-488, -310, -182, -86], "900 K": [-611, -420, -251, -120]}, "c": {"300 K": [-276, -149, -81, -34], "600 K": [-463, -284, -154, -67], "900 K": [-574, -383, -216, -92]}}, "conductivity_over_relaxation_time_1e18_per_ohm_m_s": {"300 K": [0.17, 1.4, 9.0, 53], "600 K": [0.11, 1.0, 7.8, 51], "900 K": [0.077, 0.75, 6.6, 47]}, "conductivity_over_relaxation_time_by_axis_1e18_per_ohm_m_s": {"a": {"300 K": [0.19, 1.6, 10, 67], "600 K": [0.12, 1.2, 9.2, 64], "900 K": [0.09, 0.89, 8.0, 59]}, "c": {"300 K": [0.13, 1.0, 6.1, 26], "600 K": [0.077, 0.71, 5.0, 25], "900 K": [0.049, 0.47, 3.9, 23]}}, "undoped_seebeck_coefficient_microvolt_per_K": {"600 K": -435, "900 K": -230}, "undoped_seebeck_coefficient_with_scattering_by_density_of_states_microvolt_per_K": {"600 K": -844, "900 K": -491}, "undoped_seebeck_coefficient_by_axis_microvolt_per_K": {"a": {"600 K": -494, "900 K": -298}, "c": {"600 K": -270, "900 K": -31}}, "undoped_conductivity_over_relaxation_time_1e18_per_ohm_m_s": {"600 K": 5.3e-05, "900 K": 0.0046}, "undoped_conductivity_over_relaxation_time_by_axis_1e18_per_ohm_m_s": {"a": {"600 K": 5.8e-05, "900 K": 0.0052}, "c": {"600 K": 4.2e-05, "900 K": 0.0035}}, "undoped_carriers_of_each_sign_per_cm3": {"600 K": 340000000000000.0, "900 K": 3.9e+16}, "fermi_level_above_the_conduction_band_bottom_eV": {"300 K": [-0.01, 0.08, 0.2, 0.4], "600 K": [-0.12, 0.01, 0.16, 0.38], "900 K": [-0.28, -0.1, 0.1, 0.35]}, "conductivity_mass_in_electron_masses": {"300 K": [0.17, 0.2, 0.31, 0.53], "600 K": [0.26, 0.28, 0.36, 0.55], "900 K": [0.37, 0.38, 0.43, 0.6]}, "seebeck_mass_in_electron_masses": {"300 K": [0.19, 0.29, 0.72, 1.5], "600 K": [0.46, 0.53, 0.84, 1.4], "900 K": [0.79, 0.82, 1.0, 1.4]}, "highest_power_factor_over_relaxation_time_1e10_W_per_m_K2_s": {"300 K": 10, "600 K": 35, "900 K": 63}, "doping_at_that_power_factor_per_cm3": {"300 K": 7e+20, "600 K": 7e+20, "900 K": 8e+20}, "seebeck_coefficient_at_that_power_factor_microvolt_per_K": {"300 K": -51, "600 K": -94, "900 K": -127}, "with_a_coefficient_of_at_least_100_microvolt_per_K": {"highest_power_factor_over_relaxation_time_1e10_W_per_m_K2_s": {"300 K": 7.3, "600 K": 35}, "doping_at_that_power_factor_per_cm3": {"300 K": 8e+19, "600 K": 6e+20}, "seebeck_coefficient_at_that_power_factor_microvolt_per_K": {"300 K": -100, "600 K": -101}}, "gap_of_these_bands_eV": 1.13}, "structure": {"cell": {"a": 6.157, "c": 12.335}, "sites": [["Zn", "2a", 0, 0, 0], ["In", "2b", 0, 0, 0.5], ["In", "2c", 0, 0.5, 0.25], ["Te", "8g", 0.2134, 0.2648, 0.8676]], "relaxed_in": "r²SCAN+rVV10", "starting_structure": "a calculated one from the Materials Project"}, "ground_state": {"method": "r²SCAN+rVV10", "program": "dft", "energy_above_hull_meV_per_atom": 0, "magnetic_order": "none"}, "notes_on_the_results": {"notes": ["The bands have a gap of 1.13 eV, against a gap of 1.40 eV without spin–orbit coupling.", "Within 0.3 eV of their bottom, the conduction bands have minima at Γ (one valley), at the zone-boundary point k = (0.5, 0.5, 0) (2 valleys, 0.11 eV higher), at the zone-boundary point k = (0, 0, 1) (one valley, 0.19 eV higher) and at the zone-boundary point k = (0, 0, 1) (one valley, 0.22 eV higher). Here k is in the reciprocal axes of the conventional cell. Valleys with a barrier of under 15 meV between them count as one.", "The undoped values hang on the gap, and the coefficient above all on the assumption that electrons and holes have the same relaxation time. At 600 and 900 K they hold only for a perfect crystal, since a real one's defects can outnumber so few carriers. At 600 K the coefficient can be tens of μV/K off, since the sums count no state over 18 kT from the Fermi level. At 300 K the gap is too wide for the sums to give them.", "The highest power factor is sought among the dopings of 10¹⁷ to 10²¹ per cm³ that give the coefficient the carriers' own sign, and leave the Fermi level within 0.5 eV of the gap. At 300 and 600 K its coefficient is under 100 μV/K in size, so the carriers' own conduction of heat would leave a poor thermoelectric."], "on_the_method": {"known_error": "In our only tests with gaps over 1 eV in r²SCAN, on three oxides and TiCoSb, whose gaps reach 2.2 eV, it fell short of all 14 measured coefficients, typically by a third."}}, "run_times": {"this_property": ["r²SCAN single point, 2 runs (7 atoms): 5 s (36 k-points) and 62 s (200 k-points) on 4 vCPUs.", "r²SCAN single point with band energies, 2 runs (7 atoms, 36 k-points): 14 s (bands at 18 k-points) and 30 s (bands at 62 k-points) on 4 vCPUs.", "r²SCAN+SOC single point with band energies, 4 runs (7 atoms, 36 k-points): from 52 s (bands at 24 k-points) to 2.4 min (bands at 120 k-points) on 4 vCPUs (Intel Xeon), summing to 6.3 min.", "BoltzTraP2, band interpolation and Boltzmann transport (7 atoms, 14 bands, 213 irreducible k-points): 12 s on 4 vCPUs (Intel Xeon).", "BoltzTraP2, band interpolation and search for valleys (7 atoms, 14 bands, 213 irreducible k-points): 11 s on 4 vCPUs (AMD EPYC).", "Together these used 34 vCPU-minutes."]}}